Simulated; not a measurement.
{"formula": "Sr2Pt4Ge3Si", "space_group": "P-4m2", "property": "Bader charges", "method": {"name": "r²SCAN, with Bader's analysis of the density", "program": "our DFT code", "known_error": "In our tests on over 100 crystals, our DFT code's and VASP's mean charges of an element differed by 0.01 e in the median, and by about 0.3 e at most, in perchlorates, where our DFT code's match a calculation with all the electrons."}, "notes": ["Sites are numbered by element in the order of the structure's list, and are given only where an element's atoms differ by 0.05 e or more.", "A Bader charge is not an oxidation state: in a salt it's usually smaller, and in an alloy it also counts how the atoms share the space.", "Our own script averages the atoms' charges, and gives any maximum of the density on a bond between two like atoms of a non-metal or metalloid to those atoms.", "Electrons between the atoms, as in an electride, count as an atom's unless the density has a maximum there.", "The values leave out spin–orbit coupling."], "structure": {"cell": {"a": 4.382, "c": 10.086}, "sites": [["Sr", "2g", 0, 0.5, 0.2546], ["Pt", "1a", 0, 0, 0], ["Pt", "1b", 0.5, 0.5, 0], ["Pt", "2g", 0, 0.5, 0.6176], ["Ge", "1c", 0.5, 0.5, 0.5], ["Ge", "2g", 0, 0.5, 0.8716], ["Si", "1d", 0, 0, 0.5]], "relaxed_in": "r²SCAN", "starting_structure": "a calculated one from the Alexandria database"}, "values": {"mean_charges_e": {"Sr": 1.42, "Pt": -1.14, "Ge": 0.33, "Si": 0.7}, "charges_of_unlike_sites_e": {"Pt1": -0.85, "Pt2": -0.85, "Pt3": -1.42, "Ge1": 0.38, "Ge2": 0.31}, "mean_basin_volumes_Å3": {"Sr": 17.4, "Pt": 24.0, "Ge": 16.2, "Si": 14.1}}, "ground_state": {"method": "r²SCAN", "program": "our DFT code", "energy_above_hull_meV_per_atom": 21, "magnetic_order": "none"}, "run_times": {"this_property": ["Our DFT code, r²SCAN single point with Bader charges (10 atoms, 486 k-points): 40 s on 4 vCPUs (AMD EPYC)."]}}